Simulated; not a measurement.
{"formula": "CaNiIr", "space_group": "Imma", "property": "magnetic ground state among collinear orders", "method": {"name": "r²SCAN", "program": "dft", "known_error": "On metals of V to Ni other than oxides and halides in our tests, it told rightly whether a magnet has a net moment or is an antiferromagnet in 82 of 96, made strong magnets' net moments 14% too large on average, and gave moments to 13 of 22 that have no magnetic order. Its competing phases and elements may have used any of our builds. Put on one zero, their energies agreed within 0.13 meV per atom in nine of ten, but about one magnetic run in fifty ended in another state."}, "notes": ["The moments are spins alone, and a site's is that within a sphere whose radius is about 0.4 of its atom's shortest bond.", "The values with spin–orbit coupling rest on a further run, with no atom moved and the spins started along c. All the others leave it out.", "The polarisation is averaged over about 0.1 eV.", "Moments that are too large can reverse the polarisation's sign, as they do in iron.", "This is the lowest state found from eight collinear starts.", "In our tests r²SCAN made most magnetic metals' net moments too large, a few by over half. A weak moment can be several times too large, and even a large one may not be real."], "caution": "Some of these results are doubtful; see the notes after them.", "structure": {"cell": {"a": 5.139, "b": 5.193, "c": 7.357}, "sites": [["Ca", "4e", 0, 0.25, 0.6265], ["Ni", "4c", 0.25, 0.25, 0.25], ["Ir", "4a", 0, 0, 0]], "relaxed_in": "r²SCAN", "starting_structure": "a calculated one from the Open Quantum Materials Database"}, "values": {"magnetic_order": "ferromagnetic", "kind_of_order_is_decided_in_this_method": true, "net_moment_μB_per_formula_unit": 0.21, "magnetisation_T": 0.051, "site_moments_μB": {"Ni": 0.15, "Ir": 0.09}, "spin_polarisation_at_fermi_level_percent": 7, "with_spin_orbit": {"sizes_of_spin_moments_μB": {"Ni": 0.0}, "net_spin_moment_μB_per_formula_unit": 0.0}, "without_it_on_the_same_k_points": {"sizes_of_spin_moments_μB": {"Ni": 0.18}, "net_spin_moment_μB_per_formula_unit": 0.24}}, "ground_state": {"method": "r²SCAN", "program": "dft", "energy_above_hull_meV_per_atom": 20}, "notes_on_the_results": {"notes": ["The crystal lies 20 meV per atom above another structure of this formula, one from our own calculations in space group P4_122.", "DFT often gives a metal weak moments that the real one lacks, so this one's may not be real.", "Its states at the Fermi level have no value with spin–orbit coupling, since the ground state and the further runs with it and without it don't all have the same net moment, which may or may not be the coupling's doing.", "The moments vanish in a run with spin–orbit coupling, so the magnetic order that is given may exist only without it."]}}